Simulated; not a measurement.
{"formula": "TbCuGe", "space_group": "P6_3mc", "property": "band gap", "method": {"name": "HSE06, without phonons or spin–orbit coupling", "program": "our DFT code", "known_error": "In our tests HSE06 closed several narrow gaps, of up to 0.3 eV, and an optical one of 0.75 eV. A zero can also be false where the real crystal has a lower symmetry."}, "notes": ["The remaining notes are on the crystal's structure and ground state.", "Tb is calculated as trivalent, with its 4f electrons held in the core, so their moment and levels are left out. Its PAW file is pslibrary's, regenerated with an added f projector that was set by agreement with VASP."], "values": {"band_gap_eV": 0.0}, "structure": {"cell": {"a": 4.2, "c": 7.496}, "sites": [["Tb", "2a", 0, 0, 0], ["Cu", "2b", "1/3", "2/3", 0.2361], ["Ge", "2b", "1/3", "2/3", 0.7621]], "relaxed_in": "r²SCAN", "starting_structure": "a calculated one from the Materials Project"}, "ground_state": {"method": "r²SCAN", "program": "our DFT code", "energy_above_hull_meV_per_atom": 0, "band_gap_eV": 0.0, "magnetic_order_without_4f_moments": "none"}, "run_times": {"this_property": ["Our DFT code, HSE06 single point with band energies (6 atoms, 196 k-points, bands at 2 k-points): 59 s on 16 vCPUs (AMD EPYC)."]}}